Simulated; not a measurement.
{"formula": "Y2CuZn5", "space_group": "Cmcm", "property": "relaxed structure and formation energy", "method": {"name": "r²SCAN", "program": "dft", "known_error": "On alloys and other crystals with few anions or none in our tests, it missed measured formation enthalpies by 0.05 eV per atom and volumes by 1.5% on average. Its competing phases and elements may have used any of our builds. Put on one zero, their energies agreed within 0.13 meV per atom in nine of ten, but about one magnetic run in fifty ended in another state."}, "notes": ["A learned potential took the relaxation's first steps, and DFT finished it. No distortion of lower symmetry was looked for, except any that an order of spins or orbitals brings, so the crystal may be unstable against one.", "The hull is built from a list of measured and predicted phases of these elements, in the same method. Most of those were relaxed by a learned potential and then loosely by DFT, which in a few left the potential's cell as it was.", "In our tests the cohesive energies of 22 transition metals missed by 0.4 eV per atom on average, and a compound carries its elements' errors in proportion.", "The states at the Fermi level are averaged over about 0.1 eV.", "A label such as Y1 counts that element's sites, in the structure's order.", "The formation energy is relative to hcp Y (ferromagnetic in r²SCAN, unlike the real metal; the moments lower that metal by about 40 meV per Y atom), fcc Cu and hcp Zn.", "Our list of phases has no other structure of this formula, so none was compared."], "values": {"formation_energy_eV_per_atom": -0.343, "energy_above_hull_meV_per_atom": 57, "cohesive_energy_eV_per_atom": 2.78, "band_gap_eV": 0.0, "states_at_fermi_level_per_eV_per_atom": 0.49, "unenhanced_sommerfeld_coefficient_mJ_per_K2_per_mol_of_atoms": 1.16, "density_g_per_cm3": 6.48, "volume_Å3_per_atom": 18.2, "magnetic_order": "none", "dimensions_of_bonding": 3, "is_polar": false, "nearest_neighbours_Å": {"Cu–Zn": 2.42, "Zn–Zn": 2.48, "Y–Zn": 2.99}, "neighbours": {"Y1": "10 Zn (2 at 3.11, 4 at 3.14 and 4 at 3.42 Å) and 4 Cu at 3.16 Å", "Y2": "13 Zn at 2.99 to 3.45 Å and 2 Cu at 3.07 Å", "Cu": "3 Zn (1 at 2.42 and 2 at 2.46 Å) and 6 Y (2 at 3.07 and 4 at 3.16 Å)", "Zn1": "1 Cu at 2.42 Å, 6 Zn (2 at 2.52 and 4 at 2.82 Å) and 5 Y (1 at 3.24 and 4 at 3.42 Å) [distorted cuboctahedron]", "Zn2": "6 Zn at 2.48 to 2.82 Å and 4 Y (2 at 3.06, 1 at 3.11 and 1 at 3.13 Å)", "Zn3": "1 Cu at 2.46 Å, 4 Zn (2 at 2.48, 1 at 2.52 and 1 at 2.70 Å) and 5 Y (2 at 2.99, 2 at 3.14 and 1 at 3.45 Å)"}, "shortest_distances_of_other_pairs_Å": {"Y–Y": 3.79}, "lowest_mixture_of_other_formulas": [{"formula": "YZn2", "space_group": "Imma", "share_of_atoms": 0.375, "formation_energy_eV_per_atom": -0.453, "structure_is_by_analogy": true}, {"formula": "YCu2Zn3", "space_group": "P6/mmm", "share_of_atoms": 0.375, "formation_energy_eV_per_atom": -0.342, "structure_is_by_analogy": true}, {"formula": "YZn3", "space_group": "Pnma", "share_of_atoms": 0.25, "formation_energy_eV_per_atom": -0.407, "structure_is_from": "the Materials Project"}], "energy_above_that_mixture_meV_per_atom": 57}, "structure": {"cell": {"a": 4.212, "b": 15.777, "c": 8.763}, "sites": [["Y", "4a", 0, 0, 0], ["Y", "4c", 0, 0.1957, 0.25], ["Cu", "4c", 0, 0.5544, 0.25], ["Zn", "4c", 0, 0.4009, 0.25], ["Zn", "8f", 0, 0.188, 0.6071], ["Zn", "8f", 0, 0.353, 0.5238]], "relaxed_in": "r²SCAN", "before_relaxation": {"source": "a calculated one from the Alexandria database", "space_group": "Cmcm", "cell": {"a": 4.263, "b": 15.967, "c": 8.832}, "sites": [["Y", "4a", 0, 0, 0], ["Y", "4c", 0, 0.1943, 0.25], ["Cu", "4c", 0, 0.5527, 0.25], ["Zn", "4c", 0, 0.3997, 0.25], ["Zn", "8f", 0, 0.1894, 0.6057], ["Zn", "8f", 0, 0.3542, 0.5255]]}}, "notes_on_the_results": {"notes": ["No lower state came from starting with parallel or opposed spins."]}, "run_times": {"relaxation_and_ground_state": ["The learned potential PET-MAD, first guess at the structure, which DFT may not use (16 atoms): 11 s on 4 vCPUs (AMD EPYC).", "r²SCAN single point, 3 runs (16 atoms): from 29 s (40 k-points, spin-polarised) to 33 s (108 k-points, light settings) on 4 vCPUs (Intel Xeon), summing to 91 s.", "r²SCAN single point, 9 runs: from 9 s (16 atoms, 108 k-points, spin-polarised, light settings) to 59 s (32 atoms, 72 k-points, spin-polarised, light settings) on 16 vCPUs (Intel Xeon), summing to 4.5 min.", "r²SCAN relaxation (16 atoms, 144 k-points, 5 steps): 39 s on 16 vCPUs (Intel Xeon).", "r²SCAN single point with band energies (16 atoms, 192 k-points, bands at 168 k-points): 28 s on 16 vCPUs (Intel Xeon).", "Together these used 96 vCPU-minutes."]}}